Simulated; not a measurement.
{"material": "amorphous Zr₇₆Ga₁₇Nb₇ oxide", "family": "optical oxide films and glasses", "design": {"base": "Zr", "second": "Ga", "second_percent": 17, "third": "Nb", "third_percent": 7, "fourth": null, "fourth_percent": 0}, "nominal_atomic_percent": {"Ga": 5.76, "Nb": 2.37, "O": 66.1, "Zr": 25.76}, "method": "One cell of this glass, which learned potentials quenched from the melt and DFT then relaxed. One cell's values scatter about the glass's. Springs kept the hot anions from pairing. So fast a quench leaves more disorder than a real glass has, and the composition may really crystallise or unmix. VASP then calculated the cells in r²SCAN+rVV10 at one k-point, without spin. A cell counts as relaxed if no force is over 0.15 eV/Å. A learned potential proposes how the ions follow a strain or a field, and directions in which it slides are pinned. That can leave one cell's modulus a fifth too high. The moduli are Voigt's averages, an upper bound. Neighbours are counted within 1.32 times the cation's usual distance to its three nearest anions, and their means are over the cations. The mean bond length averages each kind of bond's median. The formation energy is from the elements' crystals and molecules, whose runs had their own cutoff and k-meshes, with no correction. The electrons' responses are plain r²SCAN's. The spectrum is of independent electrons on a finer mesh, with the empty bands raised by HSE06's shift. Tauc's line is fitted where α is 30,000 to 200,000 per cm, and no gap is given where it ends well below the cells' lowest transitions. The index is at 633 nm, from ε∞ in a finite field, with that spectrum's dispersion.", "check_against_measurements": {"summary": "Against measurements on dense films and bulk glasses of oxides and oxynitrides, this method's mean error, and its root-mean-square error in a change, were: density 1% low and 5% (45 cases); Young's modulus 18% low and 21% (29 cases); index 1% high and 3% (34 cases); dielectric constant κ 3% low and 37% (76 cases); Tauc gap 13% low and 23% (31 cases, and 1 with no value). Over amorphous materials of all sorts, they were 1% high and 2% for 50 bond lengths, and 1% high and 13% for 53 coordination numbers. No formation energy or thermal conductivity was compared.", "properties": {"density": {"bar": "met", "least_change_taken_as_resolved": "12%"}, "Young's modulus": {"bar": "missed, with an error in a change of 21% (23% among films), against a bar of 11% and 64% for predicting no change", "least_change_taken_as_resolved": "26%"}, "refractive index": {"bar": "missed, with an error in a change of 4.1% among films, against a bar of 3.5% and 19% for predicting no change", "least_change_taken_as_resolved": "7%"}, "dielectric constant κ": {"bar": "missed, with an error in a change of 37% (45% among films), against a bar of 15% and 90% for predicting no change", "least_change_taken_as_resolved": "57%"}, "Tauc gap": {"bar": "missed, with an error in a change of 23%, against a bar of 9% and 39% for predicting no change", "least_change_taken_as_resolved": "26%"}, "mean bond length": {"bar": "missed, with an error in a change of 2.7% among films, against a bar of 2% and 22% for predicting no change", "least_change_taken_as_resolved": "4%"}, "mean coordination number": {"bar": "missed, with an error in a change of 13% (15% among films), against a bar of 10% and 69% for predicting no change", "least_change_taken_as_resolved": "17%"}}}, "known_limit": "In the comparison with measurements, five of nine films with much La or Zr had a calculated κ of 1.6 to 1.8 times the measured one, though two of LaLuO₃ had a third too little. So a rise in κ that comes from adding either may not be real.", "atoms_in_the_cell": {"Ga": 6, "Nb": 2, "O": 66, "Zr": 26}, "density_g_per_cm3": 5.498, "youngs_modulus_gpa": 139.321, "mean_coordination": 6.353, "mean_bond_length_angstrom": 2.101, "formation_energy_ev_per_atom": -3.339, "static_dielectric_constant": 22.069, "refractive_index": 2.173, "tauc_gap_ev": 4.686, "bulk_modulus_gpa": 129.008, "shear_modulus_gpa": 52.773, "electronic_dielectric_constant": 4.555, "hse06_gap_between_levels_at_gamma_ev": 4.439, "failures": [], "structure_from_the_learned_potential": {"cubic_cell_side_angstrom": 10.763, "positions_angstrom": {"Ga": [[8.175, 10.051, 4.627], [4.22, 7.56, 1.503], [9.004, 3.468, 9.784], [2.024, 7.201, 3.423], [5.606, 8.446, 9.55], [6.868, 6.428, 1.292]], "Nb": [[7.335, 2.517, 6.836], [10.664, 10.192, 2.949]], "O": [[8.352, 3.684, 8.095], [5.326, 6.145, 4.825], [8.381, 9.311, 6.266], [2.794, 2.546, 0.771], [0.265, 2.879, 4.38], [4.942, 0.33, 2.354], [2.315, 7.522, 1.548], [9.32, 9.993, 9.032], [7.521, 4.493, 10.437], [1.984, 3.972, 5.707], [3.463, 1.843, 6.786], [2.918, 10.282, 1.055], [8.629, 1.721, 10.306], [0.734, 0.999, 6.761], [5.417, 6.931, 8.324], [10.346, 5.973, 6.223], [2.23, 6.898, 5.352], [7.684, 7.244, 4.626], [0.066, 8.727, 6.785], [8.821, 6.77, 1.156], [5.795, 10.024, 0.065], [2.247, 7.483, 8.559], [1.447, 0.664, 3.543], [6.049, 9.767, 8.305], [1.173, 10.274, 9.554], [6.184, 1.222, 5.676], [7.548, 5.707, 6.575], [7.061, 4.992, 2.466], [8.916, 9.407, 3.014], [8.35, 1.068, 7.581], [5.054, 3.007, 1.891], [5.961, 1.564, 8.121], [2.856, 10.081, 7.3], [6.14, 1.748, 10.732], [0.29, 9.597, 1.199], [2.379, 3.146, 8.76], [5.999, 3.857, 7.174], [3.987, 7.969, 10.402], [10.309, 4.587, 10.377], [10.094, 1.025, 1.995], [3.933, 8.302, 3.314], [9.338, 4.688, 3.79], [3.436, 2.88, 3.914], [9.064, 3.403, 1.697], [2.981, 5.448, 3.427], [2.762, 5.159, 10.594], [3.826, 0.434, 4.709], [8.527, 7.057, 8.478], [1.156, 4.327, 1.693], [7.28, 1.681, 2.772], [3.711, 4.962, 7.276], [8.308, 9.923, 0.422], [0.358, 6.349, 3.264], [6.875, 7.269, 10.361], [0.138, 7.602, 10.27], [5.117, 4.527, 9.479], [3.827, 1.041, 9.311], [1.323, 9.004, 3.691], [0.418, 1.891, 9.766], [8.091, 3.084, 5.195], [6.168, 8.075, 2.112], [4.854, 8.912, 5.997], [6.512, 9.976, 3.964], [4.886, 5.861, 1.376], [5.646, 3.734, 4.558], [9.56, 0.513, 4.71]], "Zr": [[4.781, 10.751, 6.83], [7.218, 5.112, 4.559], [6.89, 5.45, 8.56], [5.716, 8.058, 4.477], [0.464, 5.005, 4.814], [1.963, 1.079, 8.429], [8.998, 7.996, 10.226], [4.216, 1.126, 0.544], [10.214, 0.343, 10.679], [9.869, 10.533, 7.081], [1.996, 8.289, 6.789], [7.123, 0.408, 9.462], [9.281, 2.453, 3.518], [3.864, 4.725, 5.166], [1.831, 8.587, 10.591], [2.022, 1.971, 5.108], [8.869, 7.243, 6.47], [1.342, 3.657, 10.467], [6.839, 10.013, 1.868], [3.442, 4.38, 1.761], [3.056, 10.186, 3.097], [3.712, 6.025, 8.972], [4.409, 3.04, 8.28], [10.07, 5.243, 1.806], [7.009, 3.184, 1.222], [5.318, 1.805, 3.88]]}}, "structure_relaxed_by_dft": {"cubic_cell_side_angstrom": 10.678, "positions_angstrom": {"Ga": [[7.842, 10.409, 4.789], [4.176, 7.504, 1.507], [9.148, 3.316, 9.551], [2.017, 7.161, 3.408], [5.549, 8.391, 9.455], [6.749, 6.365, 1.331]], "Nb": [[7.371, 2.587, 6.703], [10.533, 10.082, 3.053]], "O": [[8.696, 3.474, 7.779], [5.271, 5.971, 4.499], [8.307, 9.265, 6.171], [2.808, 2.49, 0.748], [0.348, 2.9, 4.277], [4.882, 0.298, 2.358], [2.269, 7.506, 1.536], [9.155, 9.92, 8.971], [7.584, 4.373, 10.154], [1.964, 3.924, 5.742], [3.434, 1.861, 6.796], [2.902, 10.177, 1.048], [8.369, 1.681, 10.324], [0.72, 1.065, 6.701], [5.333, 6.907, 8.218], [10.246, 5.92, 6.103], [2.23, 6.696, 5.349], [7.601, 7.126, 4.557], [0.103, 8.658, 6.71], [8.671, 6.736, 1.181], [5.871, 10.112, 0.054], [2.239, 7.487, 8.466], [1.469, 0.656, 3.553], [5.922, 9.66, 8.168], [1.075, 10.316, 9.577], [6.558, 1.047, 5.405], [7.452, 5.624, 6.502], [6.999, 4.813, 2.366], [8.737, 9.487, 3.137], [8.241, 1.024, 7.485], [5.109, 2.895, 1.88], [5.847, 1.448, 7.724], [2.717, 10.08, 7.287], [5.849, 2.042, 10.2], [0.308, 9.517, 1.317], [2.412, 3.132, 8.787], [6.167, 3.788, 7.555], [3.966, 7.932, 10.333], [10.242, 4.665, 10.269], [10.052, 1.02, 2.017], [3.839, 8.202, 3.33], [9.305, 4.69, 3.667], [3.486, 2.923, 3.873], [9.03, 3.364, 1.588], [2.814, 5.343, 3.434], [2.667, 5.194, 10.573], [3.872, 0.491, 4.712], [8.445, 7.036, 8.357], [1.136, 4.224, 1.73], [7.252, 1.492, 2.606], [3.823, 4.837, 7.262], [8.374, 9.704, 0.547], [0.322, 6.392, 3.181], [6.786, 7.181, 10.27], [0.124, 7.574, 10.236], [5.026, 4.606, 9.58], [3.767, 0.903, 9.212], [1.311, 8.94, 3.855], [0.157, 2.02, 9.641], [8.13, 3.122, 5.049], [6.053, 7.997, 2.089], [4.438, 8.698, 5.955], [6.35, 9.73, 3.957], [4.805, 5.778, 1.446], [5.691, 3.556, 4.982], [9.522, 0.592, 4.728]], "Zr": [[4.578, 10.647, 6.75], [7.218, 5.057, 4.463], [6.84, 5.52, 8.524], [5.592, 7.937, 4.504], [0.53, 4.999, 4.709], [1.891, 1.159, 8.395], [8.897, 7.93, 10.141], [4.228, 1.07, 0.532], [10.046, 0.314, 0.001], [9.81, 10.422, 7.021], [2.068, 8.225, 6.658], [6.976, 0.488, 9.191], [9.303, 2.466, 3.426], [3.826, 4.669, 5.215], [1.814, 8.565, 10.521], [2.014, 1.965, 5.126], [8.798, 7.207, 6.348], [1.316, 3.682, 10.438], [6.883, 9.939, 1.942], [3.412, 4.282, 1.824], [3.034, 10.115, 3.093], [3.641, 5.963, 8.923], [4.505, 2.944, 8.462], [9.986, 5.268, 1.732], [7.029, 3.108, 1.015], [5.347, 1.826, 3.816]]}}, "run_times": ["melt and quench on the learned potential PET-MAD-S 1.6 (with VASP's single points, to correct its pressure), 6 runs (98 to 100 atoms): 3,429 to 5,875 s each on 4 vCPUs (AMD EPYC, Intel Xeon).", "r²SCAN+rVV10 relaxation in VASP, 6 runs (98 to 100 atoms): 515 to 1,462 s each on 16 vCPUs (AMD EPYC, Intel Xeon).", "r²SCAN response to a field in VASP, 4 runs (98 to 100 atoms): 1,174 to 1,523 s each on 16 vCPUs (AMD EPYC, Intel Xeon).", "r²SCAN+rVV10 force constants in VASP, 4 runs (98 to 100 atoms): 688 to 1,288 s each on 16 vCPUs (AMD EPYC, Intel Xeon).", "r²SCAN+rVV10 elastic constants in VASP, 6 runs (98 to 100 atoms): 1,266 to 1,871 s each on 16 vCPUs (AMD EPYC, Intel Xeon).", "HSE06 levels in VASP, 4 runs (98 to 100 atoms): 197 to 237 s each on 16 vCPUs (AMD EPYC, Intel Xeon).", "r²SCAN optical spectrum in VASP, 4 runs (98 to 100 atoms): 651 to 1,067 s each on 16 vCPUs (AMD EPYC, Intel Xeon)."]}